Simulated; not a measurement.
{"formula": "Ba3In2Ge2", "space_group": "Immm", "property": "plasma frequency and Fermi velocity", "method": {"name": "r²SCAN", "program": "The DFT code and BoltzTraP2 26.3.1", "known_error": "In our tests on 28 metals, its plasma frequencies missed the measured ones by 13% in the median and were mostly too high, most of all in the magnets Fe and FeSn, at 1.7 and 2.6 times the measured."}, "notes": ["BoltzTraP2 interpolated the bands from 420 irreducible k-points. The sums over the Fermi surface are at 300 K, without spin–orbit coupling. The plasma frequency is Drude's, unscreened. All electrons are taken to have one mean free path λ, which isn't calculated. Correlations that make electrons heavier are left out."], "structure": {"cell": {"a": 4.515, "b": 5.177, "c": 20.756}, "sites": [["Ba", "2a", 0, 0, 0], ["Ba", "4j", 0.5, 0, 0.1854], ["In", "4i", 0, 0, 0.4324], ["Ge", "4j", 0.5, 0, 0.3574]], "relaxed_in": "r²SCAN", "starting_structure": "a calculated one from the Alexandria database"}, "values": {"plasma_frequency_eV": 2.04, "rms_fermi_velocity_1e5_m_per_s": 3.88, "resistivity_times_mean_free_path_1e-16_ohm_m2": 48.4, "lowest_plasma_frequency_eV": 0.65, "highest_plasma_frequency_eV": 2.79, "resistivity_times_mean_free_path_along_best_axis_1e-16_ohm_m2": 25.5, "resistivity_times_mean_free_path_along_worst_axis_1e-16_ohm_m2": 509}, "ground_state": {"method": "r²SCAN", "program": "dft", "energy_above_hull_meV_per_atom": 32, "magnetic_order": "none"}, "notes_on_the_results": {"notes": ["The plasma frequency is 2.79 eV along a, 2.08 along b and 0.65 along c, with a root mean square of 2.04. On their own k-mesh, these sums have 0.37 states per eV and atom at the Fermi level.", "The resistivity times λ is 25.5 × 10⁻¹⁶ Ω m² along a, 48.0 along b and 509 along c, with a harmonic mean of 48.4."]}, "run_times": {"this_property": ["r²SCAN single point with band energies (7 atoms, 240 k-points, bands at 62 k-points): 20 s on 4 vCPUs (AMD EPYC).", "r²SCAN single point with band energies, 4 runs (7 atoms, 240 k-points): from 11 s (bands at 192 k-points) to 16 s (bands at 320 k-points) on 16 vCPUs (AMD EPYC), summing to 55 s.", "BoltzTraP2, band interpolation and Boltzmann transport, 3 runs (7 atoms, 3 bands): from 3 s (62 irreducible k-points) to 3 s (420 irreducible k-points) on 4 vCPUs (AMD EPYC), summing to 9 s.", "Together these used 17 vCPU-minutes."]}}